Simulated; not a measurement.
{"formula": "Sc2ZrCo", "space_group": "Imm2", "property": "orbital make-up of the electronic states", "method": {"name": "r²SCAN, with Löwdin's projections of the states", "program": "our DFT code", "known_error": "In our tests on 61 crystals, our DFT code and VASP agreed within 0.05 eV on a centre and 1 point on a share nine times in ten, but another choice of orbitals often changes a share by 10 to 60% of itself, and typically moves a centre by 0.1 eV, or by 0.3 for an early metal's d and 0.7 for a metal's p."}, "notes": ["Our DFT code projects the states on free atoms' orbitals, made orthogonal by Löwdin's method, and our own script averages over energy, so counts and shares are approximate.", "A shell's centre is the mean energy of the middle 80% of its filled states, over all its element's atoms, and its marks are the means around their 10% and 90% points. Its count includes its share of the bonds, so a formally empty shell has one too.", "Energies are from the Fermi level, and states are counted down to −12 eV, or −17 for Sc 3d and Zr 4d. A shell may have gaps between its marks, so its centre is a mean and needn't be a level. Weight in a distant band can pull a mark far out, and the centre too.", "Densities of states are of both spins, and are converged to about 5%, except beside narrow peaks and in dips. Those at the Fermi level are averaged over about 0.1 eV, so beside a steep edge they take in its tail.", "The rest of the states lies in shells that aren't named, such as most elements' outer s, or in no orbital, as between the atoms. Most metals' empty p shells aren't projected on, so their neighbours' counts and shares take in part of that weight.", "The d shell of Sc is wide enough to take in part of the neighbours' states, so its weight in the filled states and at the Fermi level can be too high.", "The remaining notes are on the crystal's structure and ground state.", "r²SCAN puts the magnetic metals Cr, Fe and Co too low in energy beside many of their compounds, so one that has been made can seem unstable, most of all where that element is among its competing phases.", "r²SCAN can give a metal moments that are too large, or that the real one lacks, and can choose the wrong order."], "structure": {"cell": {"a": 3.311, "b": 4.83, "c": 9.919}, "sites": [["Sc", "2a", 0, 0, 0], ["Sc", "2b", 0, 0.5, 0.206], ["Zr", "2a", 0, 0, 0.4115], ["Co", "2b", 0, 0.5, 0.7089]], "relaxed_in": "r²SCAN", "starting_structure": "a calculated one from the Alexandria database"}, "values": {"filled_shells": {"Sc 3d": {"electrons_per_atom": 1.9, "centre_eV": -1.35, "lower_mark_eV": -2.9, "upper_mark_eV": -0.2}, "Zr 4d": {"electrons_per_atom": 3.3, "centre_eV": -1.54, "lower_mark_eV": -3.0, "upper_mark_eV": -0.3}, "Co 3d": {"electrons_per_atom": 7.8, "centre_eV": -2.15, "lower_mark_eV": -3.1, "upper_mark_eV": -1.1}}, "states_at_the_fermi_level_per_eV_per_atom": 0.75, "mean_states_per_eV_per_atom_in_ranges_from_the_fermi_level": {"−1.5 to 0 eV": 1.04, "−0.3 to 0 eV": 0.9, "0 to 0.3 eV": 0.69, "0 to 1.5 eV": 1.09}, "shares_at_the_fermi_level_percent": {"Sc 3d": 44, "Zr 4d": 28, "Co 3d": 9, "the rest": 19}, "states_at_the_fermi_level_per_eV_per_atom_of_its_element": {"Sc 3d": 0.66, "Zr 4d": 0.83, "Co 3d": 0.28}}, "ground_state": {"method": "r²SCAN", "program": "our DFT code", "energy_above_hull_meV_per_atom": 62, "magnetic_order": "antiferromagnetic"}, "notes_on_the_results": {"notes": ["Within 1.5 eV of the Fermi level the density of states, per eV and atom and averaged over about 0.1 eV, is highest (1.75) at −1.10 eV. Within 1.5 eV of the Fermi level it is lowest (0.66) at +0.10 eV.", "The remaining notes are on the crystal's structure and ground state.", "Another structure of this formula, one from Alexandria in space group Pnma, lies 13 meV per atom below the crystal."]}, "run_times": {"this_property": ["Our DFT code, r²SCAN single point with density of states (8 atoms, 352 k-points, 1,960-point k-mesh for the density of states, spin-polarised): 2.6 min on 16 vCPUs (Intel Xeon)."]}}